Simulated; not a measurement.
{"formula": "AgPaVS4", "space_group": "Imma", "property": "effective masses", "method": {"name": "r²SCAN without spin–orbit coupling or phonons, as the bare bands' conductivity masses, averaged over each edge's carriers at 300 K", "program": "The DFT code and BoltzTraP2 26.3.1"}, "notes": ["A carrier's mass is the harmonic mean over directions.", "The distance to the next band is the least at one k-point, among the states within 0.1 eV of the edge.", "The moments are held in their order, which a real crystal may have lost at 300 K. Another order, even of nearly the same energy, can halve or double a heavy mass.", "The magnetic cell is 4 times as large as the crystal's primitive cell. That folds the bands, so the next band can be the same one, brought from another wavevector.", "In reality an actinide's 5f bands are much changed by spin–orbit coupling and by correlation, which are left out, so the figures for any edge that is made of them are only a rough guide.", "The remaining notes are on the crystal's structure and ground state.", "Few compounds of Pa have been made, so a missing competing phase is likelier than usual.", "With spin–orbit coupling a gap in r²SCAN is usually too narrow, so it needn't be nearer the real one than the gap without.", "r²SCAN can choose the wrong magnetic order, or give one to a crystal that really has none."], "caution": "Some of these results are doubtful; see the notes after them.", "values": {"electron_mass_mₑ": 5.4, "electron_masses_by_direction_mₑ": {"along b": 3.1, "along a": 5.9, "along c": 15}, "electron_density_of_states_mass_mₑ": 3.9, "effective_density_of_conduction_states_at_300_K_per_cm3": 1.9e+20, "distance_to_the_next_conduction_band_of_its_spin_eV": 0.03, "hole_mass_mₑ": 2.8, "hole_masses_by_direction_mₑ": {"along b": 1.8, "along c": 2.1, "along a": 26}, "hole_density_of_states_mass_mₑ": 3.3, "effective_density_of_valence_states_at_300_K_per_cm3": 1.5e+20, "distance_to_the_next_valence_band_of_its_spin_eV": 0.0}, "structure": {"cell": {"a": 7.444, "b": 8.148, "c": 10.048}, "sites": [["Ag", "4e", 0, 0.25, 0.6743], ["Pa", "4a", 0, 0, 0], ["V", "4c", 0.25, 0.25, 0.25], ["S", "8h", 0, 0.044, 0.2586], ["S", "8i", 0.2355, 0.25, 0.0009]], "relaxed_in": "r²SCAN", "starting_structure": "a calculated one from the Alexandria database"}, "ground_state": {"method": "r²SCAN", "program": "dft", "energy_above_hull_meV_per_atom": 0, "magnetic_order": "antiferromagnetic"}, "notes_on_the_results": {"notes": ["The gap of these bands, 0.53 eV, is well under HSE06's, 1.53, but HSE06 can overstate the gaps of such compounds, so either may be the nearer.", "The real crystal may be a metal, without these band edges.", "The remaining notes are on the crystal's structure and ground state.", "In its magnetic order, a distortion shifts atoms by up to 0.03 Å, which is averaged out in the structure that is given.", "The ground state's band edges weren't searched for again with spin–orbit coupling, so its gap with that may be too wide.", "Without a U, the gap in r²SCAN of a compound with moments on an open d shell can be several times too narrow."], "on_the_method": {"known_error": "We have no test on magnets or on bands as narrow as its electrons', whose masses depend strongly on the functional, and whose real carriers often hop as small polarons."}}, "run_times": {"this_property": ["r²SCAN single point with band energies, 8 runs (56 atoms, 32 k-points, spin-polarised): from 53 s (bands at 1 k-point) to 9.6 min (bands at 160 k-points) on 16 vCPUs (Intel Xeon), summing to 48 min.", "BoltzTraP2, band interpolation and Boltzmann transport (56 atoms, 76 bands, 206 irreducible k-points): 6 s on 4 vCPUs (AMD EPYC).", "Together these used 13 vCPU-hours."]}}